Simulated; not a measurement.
{"subject": "Segregation of Al in place of Co to the coincidence interface of Si-terminated CoSi2(111) with Ti(0001)", "series": ["Guests in place of Co at the coincidence interface of Si-terminated CoSi2(111) with Ti(0001), in which the guest changes", "Al in place of Co at the interfaces of CoSi2 (fluorite), in which the other material or the faces that meet changes"], "method": "Plane-wave PAW r²SCAN, at a cutoff of 510 eV, with no spin–orbit coupling, zero-point energy or entropy. The periodic cell has 153 sites and one guest for every 0.86 nm² of the interface, 9.9 Å from its images. Its size is fixed, and its second interface, whose atoms are held, is 15.2 Å away across the CoSi2. The learned potential PET-MAD proposed forms at the interface from 30 starts. r²SCAN relaxed 3 of those forms, mostly the likeliest to be lowest. The perfect crystal, in a cell of 96 sites, was searched likewise. Throughout, the perfect crystal included, the guest replaces one Co atom. It may prefer another sort of site, which isn't compared here. A guest beside a vacancy wasn't tried, and a large one may lie lower there. Nor was it tried on the sites of the Ti or inside that, where it may lie lower. Relaxations ran to 0.015 eV/Å, looser than the program's default, on 4 k-points with a Gaussian smearing of 0.25 eV. Each energy is a single point on 30 k-points, at a smearing of 0.15 eV, with a search for lower electronic states, extrapolated to no smearing. In those the program solves a few k-points and interpolates to the rest, which isn't its default, and the search's trials take a coarser mesh. The other cells' meshes are about as dense. The other methods are such single points on r²SCAN's lowest structures, scaled to their own volume of CoSi2: PBEsol (390 eV, lengths × 0.9993) and RPBE (390 eV, lengths × 1.0144). Neighbours are an element's atoms up to 1.25 times as far as its nearest. A Bader charge is left out where the program warned that the basins are ill-defined. A segregation energy is a form's energy less that of the guest's lowest form in the perfect crystal, so a negative one means that the interface binds it. Whether the guest would dissolve or precipitate isn't tested.", "known_errors": "In our tests on 6 cases at interfaces, twice the area moved the lowest segregation energy by 0.04 eV on average (8% of the mean size, and at most 0.11 eV), and the change in the work of separation by 0.07 eV on average (8% of the mean size, and at most 0.18 eV). Harder searches on other potentials found a form over 0.05 eV lower, in the bulk or at the interface, in none of 20 random cases, and on the faces in 4 of 20. None of those tests had a compound wire or SiO2. ", "lab_check": "Too few measurements could be compared to pass or fail our segregation energies at interfaces. Against the only one, a loosely measured enthalpy at Al's interface with Al₂O₃, r²SCAN bound the guest too weakly, by 57% of the measured size.", "clean_interface": {"method": "r²SCAN", "surface_cells_of_wire_and_partner": [7, 12], "angle_between_their_shortest_lattice_vectors_deg": 10.9, "wire_strain_percent": 0, "partner_principal_strains_percent": [-2.2, -2.2], "wire_thickness_A": 15.2, "partner_thickness_A": 9.3, "wire_atoms_in_a_full_layer": 21, "wire_atoms_added_at_the_interface": 0, "wires_outer_layers": [{"atoms": 21, "spacing_from_the_partners_first_layer_A": 2.54}], "pairs_across_the_interface": {"Co-Ti": {"shortest_A": 2.64, "within_3.43_A": {"pairs_per_nm2": 22.2, "mean_A": 2.83}}, "Si-Ti": {"shortest_A": 2.46, "within_3.25_A": {"pairs_per_nm2": 37.4, "mean_A": 2.69}}}, "a_layer_of_the_wire": "It has 3 planes, over which its values are means. The outermost plane is 1.81 Å from the partner's first layer.", "work_of_separation_J_m2": 4.07, "work_of_parting_one_layer_within_the_wire_J_m2": 3.36, "partner": "Every layer of it has distorted, by 0.51 to 0.93 Å.", "doubts": ["Some of these results are doubtful; see the notes after them."], "found_by": "learned potentials' searches over translations and the number of the wire's formula units, with the lowest forms relaxed in r²SCAN. The orientation and termination were chosen, and the interface was kept sharp.", "notes_on_the_results": {"doubts": ["It has an electronic state 0.18 eV a cell below the one in which it was relaxed."]}}, "doubts": ["Some of these results are doubtful; see the notes after them."], "in_the_perfect_crystal": [{"form": "in place of Co", "r²SCAN": {"site_without_the_guest": {"neighbours": "8 Si at a mean 2.30 Å", "Voronoi_volume_A3": 10.6}, "guest_to_neighbours_A": {"Si": [2.48, 2.48, 2.48, 2.48, 2.48, 2.48, 2.48, 2.48]}, "guest_Voronoi_volume_A3": 13.2, "largest_move_of_the_host_A": 0.18, "guest_Bader_charge_e": 1.88, "guest_Hirshfeld_moment_muB": 0.0}, "PBEsol": {"guest_Hirshfeld_moment_muB": 0.0}, "RPBE": {"guest_Hirshfeld_moment_muB": 0.0}}], "at_the_interface": [{"form": "in place of Co, 1.5 Å from the plane (the roomiest site)", "such_places_per_nm2": 3.5, "r²SCAN": {"site_without_the_guest": {"neighbours": "7 Si at a mean 2.33 Å and 3 Ti at a mean 2.81 Å", "Voronoi_volume_A3": 11.0}, "guest_to_neighbours_A": {"Si": [2.4, 2.48, 2.49, 2.54, 2.59, 2.66, 2.7], "Ti": [2.58, 2.76, 2.85]}, "guest_Voronoi_volume_A3": 13.5, "largest_move_of_the_host_A": 0.6, "guest_Bader_charge_e": 1.56, "guest_Hirshfeld_moment_muB": 0.01}, "PBEsol": {"guest_Hirshfeld_moment_muB": 0.0}, "RPBE": {"guest_Hirshfeld_moment_muB": 0.0}}, {"form": "in place of Co, 1.6 Å from the plane", "such_places_per_nm2": 3.5, "r²SCAN": {"site_without_the_guest": {"neighbours": "7 Si at a mean 2.31 Å and 3 Ti at a mean 2.87 Å", "Voronoi_volume_A3": 10.9}, "guest_to_neighbours_A": {"Si": [2.45, 2.48, 2.54, 2.56, 2.57, 2.57, 2.69], "Ti": [2.69, 2.74, 2.76]}, "guest_Voronoi_volume_A3": 13.6, "largest_move_of_the_host_A": 0.58, "guest_Bader_charge_e": 1.69, "guest_Hirshfeld_moment_muB": 0.01, "segregation_energy_eV": -0.4}}, {"form": "in place of Co, 1.7 Å from the plane (the tightest site)", "such_places_per_nm2": 1.17, "r²SCAN": {"site_without_the_guest": {"neighbours": "7 Si at a mean 2.28 Å and 1 Ti at a mean 2.64 Å", "Voronoi_volume_A3": 10.7}, "guest_to_neighbours_A": {"Si": [2.37, 2.37, 2.37, 2.47, 2.47, 2.48, 2.48], "Ti": [2.72]}, "guest_Voronoi_volume_A3": 12.9, "largest_move_of_the_host_A": 0.19, "guest_Hirshfeld_moment_muB": 0.01, "segregation_energy_eV": 0.41}}], "cohesion": {"method": "The cell is parted between its two materials by 13 Å of vacuum, with a dipole correction, and relaxed. The change in the work of separation is the guest's energy on the faces less that in its lowest form at the interface (Rice and Wang's measure), so a positive one strengthens it and a negative one embrittles it. This is ideal brittle parting, with no plasticity, and it matters only as far as the guest gathers there. r²SCAN relaxed 2 of the potential's forms on the faces. The two materials stay joined at the cell's second interface.", "lab_check": "This sort missed its lab check, of the sign of a guest's effect on adhesion. With the guest in the lowest form that counted on either face, r²SCAN (in some cases r²SCAN+rVV10) had the right sign in 12 of 13 cases where it lowers a measured adhesion, and in 6 of 11 where it raises one (3 of 11 before we found values on oxides' faces unsound, and stopped counting them). With the guest kept on the wire's face those were 9 of 13 and 9 of 11. Most of the measurements are loose, and a bare face can be far more reactive than a real one.", "doubts": ["Some of these results are doubtful; see the notes after them."], "with_the_guest_on_the_face_of_the_wire": {"form": "in place of Co, in the outermost plane of the face of CoSi2", "r²SCAN": {"site_without_the_guest": {"neighbours": "7 Si at a mean 2.29 Å"}, "guest_off_that_site_A": 0.71, "guest_to_neighbours_A": {"Si": [2.44, 2.44, 2.45, 2.66, 2.66, 2.66, 2.95]}, "largest_move_of_the_host_A": 0.32, "guest_Bader_charge_e": 1.66, "guest_Hirshfeld_moment_muB": 0.0, "change_in_work_function_eV": -0.28, "segregation_energy_eV": -1.79}, "PBEsol": {"guest_Hirshfeld_moment_muB": 0.0}, "RPBE": {"guest_Hirshfeld_moment_muB": 0.0}, "change_in_work_of_separation_eV_per_guest": {"r²SCAN": -1.32, "PBEsol": -1.08, "RPBE": -1.05}, "at_this_coverage": {"r²SCAN": {"J_m2": -0.25, "percent_of_the_clean_work": -6.1}}, "agreement": "The methods agree on the sign. In r²SCAN, PBEsol and RPBE it lowers the work of this parting, which isn't the easiest. They span 0.27 eV, or 20% of the largest."}, "with_the_guest_on_the_face_of_the_other_material": {"form": "0.2 Å beyond the outermost plane of the face of Ti, with one Co site left empty on the other face", "r²SCAN": {"site_without_the_guest": {"neighbours": "7 Si at a mean 2.29 Å"}, "guest_to_neighbours_A": {"Ti": [2.79, 2.8, 2.81, 2.85, 2.86, 2.86, 2.87, 2.87, 2.9]}, "largest_move_of_the_host_A": 2.54, "guest_Hirshfeld_moment_muB": 0.11, "change_in_work_function_eV": -0.08, "segregation_energy_eV": -2.08}, "PBEsol": {"guest_Hirshfeld_moment_muB": 0.05}, "RPBE": {"guest_Hirshfeld_moment_muB": 0.09}, "change_in_work_of_separation_eV_per_guest": {"r²SCAN": -1.61, "PBEsol": -1.47, "RPBE": -1.17}, "at_this_coverage": {"r²SCAN": {"J_m2": -0.3, "percent_of_the_clean_work": -7.4}}, "agreement": "The methods agree on the sign. In r²SCAN, PBEsol and RPBE it lowers the work of separation of the interface. They span 0.44 eV, or 27% of the largest."}, "notes_on_the_results": {"doubts": ["In r²SCAN, PBEsol and RPBE, on the faces, the cell without the guest is magnetic, and the guest can change its moments.", "The clean CoSi2 parts more easily within itself, so this isn't where the joint would break, and its own atoms may also gain by staying on the other face.", "In its form on the Ti the guest has taken the site of a Ti atom and pushed others inwards, so it lies well below an adatom."]}}, "structure": {"about": "The lowest form at the interface, relaxed in r²SCAN, in Å, from the guest outwards. The interface is normal to z.", "cell": [[9.396, 3.255, 0.0], [-7.517, 6.51, 0.0], [0.0, 0.0, 24.549]], "atoms": "Al 0.00 0.00 0.00; Si 1.77 -1.47 0.68; Si -2.02 0.93 -1.09; Si 2.06 0.90 -1.08; Si -1.99 -1.47 0.59; Ti -1.73 0.92 1.67; Si 0.03 -0.23 -2.58; Si 0.03 -2.44 -1.06; Si 0.09 2.53 0.94; Ti 1.90 0.88 1.80; Ti -0.18 -1.12 2.62; Co -1.87 3.01 -0.14; Co 1.99 2.96 -0.11; Co 3.69 -0.36 -0.10; Co -3.73 -0.23 -0.18; Co -1.85 0.83 -3.30; Co 1.92 0.84 -3.29; Co -1.88 -3.48 -0.36; Co 1.86 -3.55 -0.18; Co 0.03 -2.38 -3.31; Si 0.04 4.07 -1.05; Si -3.79 1.93 0.53; Si -1.85 3.03 -2.51; Si 3.96 1.74 0.52; Ti 1.16 -3.41 2.46; Si 1.91 3.02 -2.51; Ti -3.58 -0.82 2.54; Si 0.03 1.93 -4.08; Si -3.76 -0.26 -2.54; Si 3.79 -0.29 -2.51; Si -0.12 -4.56 0.46; Ti -1.90 -3.43 2.37; Si 3.76 -2.46 -1.03; Ti 0.58 1.76 4.31; Si -1.88 -1.34 -4.10; Si 1.93 -1.33 -4.08; Si 1.90 -3.50 -2.53; Ti -1.40 3.69 2.60; Si -1.86 -3.50 -2.63; Ti 1.98 -0.60 4.31; Ti 3.72 -2.39 1.84; Ti -1.48 0.10 4.55; Ti 1.25 3.93 2.74; Co 0.04 4.08 -3.31; Ti 4.68 0.07 2.52; Ti -3.82 1.69 3.33; Co -3.77 -2.42 -3.31; Co 3.79 -2.43 -3.29; Ti -0.36 -3.05 4.73; Si -5.61 0.83 -1.07; Si 5.62 0.81 -1.07; Ti 3.42 1.80 4.31; Si -3.74 1.92 -4.08; Si 5.71 -1.30 0.46; Si 3.77 1.93 -4.09; Si -1.86 0.84 -5.60; Si 1.91 0.85 -5.60; Ti -3.02 -2.11 4.72; Ti -5.74 0.65 1.60; Si 0.03 -2.40 -5.61; Ti -2.06 2.69 5.11; Ti 2.37 -3.25 5.01; Ti 4.41 -1.52 4.61; Co -5.63 0.84 -3.31; Co 0.02 1.93 -6.36; Ti 0.13 -1.15 6.55; Co 1.92 -1.32 -6.36; Co -1.86 -1.33 -6.38; Ti -3.89 0.68 5.60; Si 0.03 4.10 -5.61; Ti 1.98 0.90 6.76; Si 5.67 -1.34 -4.09; Si 0.03 -0.24 -7.13; Si -3.74 -2.41 -5.62; Si 3.79 -2.41 -5.60; Ti -0.83 1.49 7.07; Ti 1.04 3.57 6.59; Co -3.73 1.93 -6.37; Co 3.78 1.94 -6.37; Ti -2.64 -0.86 7.31; Ti 2.74 -1.83 7.14; Si -1.85 3.02 -7.13; Si 1.90 3.03 -7.13; Si -5.62 0.85 -5.61; Ti -6.48 1.12 4.62; Si -3.74 -0.23 -7.13; Si 3.79 -0.23 -7.14; Ti -1.90 -3.49 7.05; Ti 4.71 0.30 6.65; Si 1.91 -3.49 -7.13; Si -1.85 -3.49 -7.17; Ti 0.98 -4.03 7.31; Co 5.67 -1.32 -6.38; Ti 7.05 -1.59 4.76; Si -7.49 1.94 -4.09; Si 0.04 1.93 -8.66; Si 1.91 -1.30 -8.66; Si -1.85 -1.32 -8.68; Ti -5.50 -0.34 7.16; Ti -3.73 1.99 8.13; Ti 1.20 -0.59 9.13; Co 0.04 -0.23 -9.43; Ti 1.00 2.21 9.13; Ti -1.28 0.33 9.48; Si -3.73 1.94 -8.66; Ti 5.71 -2.38 7.39; Si 3.77 1.94 -8.66; Ti -0.61 -2.55 9.28; Ti 3.52 0.99 9.13; Co -7.50 1.94 -6.38; Co -1.83 3.02 -9.42; Co 1.90 3.03 -9.43; Co -3.75 -0.24 -9.42; Co 3.79 -0.22 -9.43; Co 1.90 -3.46 -9.42; Ti -3.27 -2.86 9.28; Co -1.85 -3.48 -9.50; Si -1.86 0.84 -10.18; Ti 3.97 -1.62 9.48; Si 1.91 0.86 -10.23; Si 5.67 -1.31 -8.67; Si 0.04 -2.38 -10.23; Ti -1.85 2.95 10.08; Ti -3.80 -0.17 10.08; Ti 1.99 -3.43 10.08; Si 0.03 4.11 -10.23; Si 3.81 -2.39 -10.18; Si -3.74 -2.39 -10.23; Ti -6.36 0.64 9.48; Si -0.02 1.80 11.42; Si -1.86 -1.39 11.36; Si -7.50 1.95 -8.67; Si -5.62 0.88 -10.18; Si 2.06 -1.27 11.42; Si 0.02 -0.22 -11.69; Co 1.91 0.87 11.96; Co 0.10 -2.33 11.94; Si -1.81 2.99 -11.66; Si 3.68 2.07 11.42; Si -3.73 1.95 11.45; Ti 7.72 -1.75 9.28; Si -0.04 -4.51 11.36; Co -1.92 0.80 12.05; Si 1.91 3.05 -11.69; Si -3.79 -0.23 -11.66; Si 3.80 -0.22 -11.69; Si 1.93 -3.41 -11.66; Si -1.85 -3.47 -11.76; Co 0.05 4.03 11.94; Co -3.81 -2.35 11.94; Si 5.75 -1.27 11.36; Co 3.89 -2.42 12.05; Co -5.63 0.97 12.05"}, "notes_on_the_results": {"doubts": ["In r²SCAN, at the interface, the cell without the guest is magnetic, which may be an artefact."]}, "run_times": ["relaxations with the learned potential PET-MAD, which propose the guest's sites, 3 runs (96 to 153 atoms): 104 to 281 s each on 16 vCPUs (AMD EPYC).", "r²SCAN relaxation, 9 runs (96 to 153 atoms): 70 to 1,422 s each on 8 vCPUs (AMD EPYC, Intel Xeon).", "r²SCAN single point, with a search for lower electronic states, in the DFT code, 2 runs (96 atoms): 477 to 515 s each on 8 vCPUs (AMD EPYC).", "PBEsol stresses of the perfect crystal, for its lattice, in the DFT code (3 atoms): 6 s on 16 vCPUs (AMD EPYC).", "PBEsol single point, with a search for lower electronic states, in the DFT code, 2 runs (96 atoms): 176 to 235 s each on 8 vCPUs (AMD EPYC).", "RPBE stresses of the perfect crystal, for its lattice, in the DFT code (3 atoms): 6 s on 16 vCPUs (AMD EPYC).", "RPBE single point, with a search for lower electronic states, in the DFT code, 2 runs (96 atoms): 163 to 281 s each on 8 vCPUs (AMD EPYC).", "r²SCAN single point, with a search for lower electronic states, in the DFT code (153 atoms): 7,226 s on 16 vCPUs (AMD EPYC).", "r²SCAN single point, with a search for lower electronic states, in the DFT code, 5 runs (153 atoms): 62 to 281 s each on one H100.", "PBEsol single point, with a search for lower electronic states, in the DFT code, 3 runs (153 atoms): 25 to 40 s each on one H100.", "PBEsol single point, with a search for lower electronic states, in the DFT code, 2 runs (153 atoms): 17 to 31 s each on one H200.", "RPBE single point, with a search for lower electronic states, in the DFT code, 3 runs (153 atoms): 29 to 40 s each on one H100.", "RPBE single point, with a search for lower electronic states, in the DFT code, 2 runs (153 atoms): 24 to 29 s each on one H200.", "r²SCAN relaxation (153 atoms): 25 s on one H200.", "r²SCAN relaxation, 3 runs (153 atoms): 36 to 322 s each on one H100.", "r²SCAN single point, with a search for lower electronic states, in the DFT code (153 atoms): 63 s on one H200."]}